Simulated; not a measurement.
{"formula": "Rb2K5O2I3", "space_group": "I4/mmm", "property": "relaxed structure and formation energy", "method": {"name": "r²SCAN+rVV10", "program": "dft"}, "notes": ["A learned potential took the relaxation's first steps, and DFT finished it. No distortion of lower symmetry was looked for, except any that an order of spins or orbitals brings, so the crystal may be unstable against one.", "The values with spin–orbit coupling rest on a further run, with no atom moved. All the others leave it out.", "The hull is built from a list of measured and predicted phases of these elements, in the same method. Most of those were relaxed by a learned potential and then loosely by DFT, which in a few left the potential's cell as it was.", "A label such as K1 counts that element's sites, in the structure's order.", "The formation energy is relative to bcc Rb, bcc K, O₂ molecules and solid I₂.", "Our list of phases has no other structure of this formula, so none was compared.", "The gap in r²SCAN+rVV10 is typically 20 to 30% too narrow, by our tests."], "values": {"formation_energy_eV_per_atom": -1.492, "energy_above_hull_meV_per_atom": 0, "cohesive_energy_eV_per_atom": 2.85, "band_gap_eV": 1.59, "gap_is_direct": true, "least_direct_gap_eV": 1.59, "density_g_per_cm3": 3.27, "volume_Å3_per_atom": 32.95, "magnetic_order": "none", "formation_energy_with_spin_orbit_eV_per_atom": -1.485, "band_gap_with_spin_orbit_eV": 1.59, "least_direct_gap_with_spin_orbit_eV": 1.59, "dimensions_of_bonding": 3, "is_polar": false, "nearest_neighbours_Å": {"K–O": 2.63, "Rb–O": 2.68, "K–I": 3.66}, "neighbours": {"Rb": "1 O at 2.68 Å and 5 I (4 at 3.73 and 1 at 3.75 Å) [RbOI₅ octahedron]", "K1": "2 O at 2.63 Å (180° apart), 8 K at 3.71 Å and 4 I at 3.73 Å [KO₂I₄ octahedron]", "K2": "2 O at 2.64 Å (179° apart), 4 I (2 at 3.66 and 2 at 3.71 Å) and 6 K (2 at 3.71 and 4 at 3.73 Å) [KO₂I₄ octahedron]", "O": "5 K (1 at 2.63 and 4 at 2.64 Å) and 1 Rb at 2.68 Å", "I1": "12 K (8 at 3.71 and 4 at 3.73 Å)", "I2": "4 K at 3.66 Å and 5 Rb (4 at 3.73 and 1 at 3.75 Å)"}, "shortest_distances_of_other_pairs_Å": {"Rb–K": 3.77}, "lowest_mixture_of_other_formulas": [{"formula": "Rb2K2OI2", "space_group": "I4/mmm", "share_of_atoms": 0.583, "formation_energy_eV_per_atom": -1.528, "structure_is_from": "OQMD"}, {"formula": "K3OI", "space_group": "Pm-3m", "share_of_atoms": 0.417, "formation_energy_eV_per_atom": -1.441, "structure_is_from": "the Materials Project"}], "energy_above_that_mixture_meV_per_atom": 0}, "structure": {"cell": {"a": 5.274, "c": 28.43}, "sites": [["Rb", "4e", 0, 0, 0.1868], ["K", "2a", 0, 0, 0], ["K", "8g", 0, 0.5, 0.0919], ["O", "4e", 0, 0, 0.0926], ["I", "2b", 0, 0, 0.5], ["I", "4e", 0, 0, 0.3187]], "relaxed_in": "r²SCAN+rVV10", "before_relaxation": {"source": "a guess, made by putting other elements into another crystal's structure, and relaxing or resizing it with learned potentials", "space_group": "I4/mmm", "cell": {"a": 5.324, "c": 28.773}, "sites": [["Rb", "4e", 0, 0, 0.1865], ["K", "2a", 0, 0, 0], ["K", "8g", 0, 0.5, 0.0912], ["O", "4e", 0, 0, 0.0919], ["I", "2b", 0, 0, 0.5], ["I", "4e", 0, 0, 0.3196]]}}, "notes_on_the_results": {"notes": ["The relaxed crystal is itself among the listed phases, one built by analogy with a form of Rb₂K₅O₂Br₃.", "No moments survive from a start with parallel spins.", "The band gap is direct, at Γ."], "on_the_method": {"known_error": "On compounds with a large volume per atom in our tests, it missed measured formation enthalpies by 0.06 eV per atom and volumes by 1.7% on average. Its competing phases and elements may have used any of our builds. Put on one zero, their energies agreed within 0.13 meV per atom in nine of ten, but about one magnetic run in fifty ended in another state."}}, "run_times": {"relaxation_and_ground_state": ["The learned potential PET-MAD, first guess at the structure, which DFT may not use (12 atoms): 21 s on 4 vCPUs (AMD EPYC).", "r²SCAN+rVV10 single point, 3 runs (12 atoms): from 10 s (25 k-points) to 20 s (25 k-points, spin-polarised) on 4 vCPUs (Intel Xeon), summing to 49 s.", "r²SCAN+rVV10 relaxation (12 atoms, 25 k-points, 5 steps): 25 s on 4 vCPUs (Intel Xeon).", "r²SCAN+rVV10 single point with band energies, 2 runs (12 atoms, 25 k-points): 10 s (bands at 3 k-points) and 21 s (bands at 29 k-points) on 4 vCPUs (Intel Xeon).", "r²SCAN+rVV10+SOC single point with band energies (12 atoms, 25 k-points, bands at 8 k-points): 10 s on 16 vCPUs (Intel Xeon).", "Together these used 11 vCPU-minutes."]}}